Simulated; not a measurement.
{"formula": "CoSbS", "space_group": "Pbca", "property": "point defect", "of": {"defect": "As on S's site"}, "method": {"name": "HSE06 supercell at one k-point, with the atoms held where r²SCAN left them after a search in PBEsol, and corrected for its size", "program": "VASP 6.6.1, with our DFT code for the band gap and the permittivities, and pydefect 0.10.1 for the correction"}, "notes": ["Charges from +1 to −1 were calculated, in a supercell of 96 atoms whose images lie 11.8 Å apart. There, at one mean-value k-point, away from Γ, VASP relaxed eight defect structures with PBEsol, and then, with r²SCAN, the best at each charge that the defect held. A relaxation stops, often at its first step in the second functional, once it is predicted to gain under 4 meV more in the first or 8 meV in the second, and that gain is counted. One that runs out of steps may have up to 50 meV left. The size correction (after Kumagai and Oba) uses a static permittivity of 25 to 29 by axis."], "caution": "Some of these results are doubtful; see the notes after them.", "structure": {"cell": {"a": 5.845, "b": 5.924, "c": 11.669}, "sites": [["Co", "8c", 0.0152, 0.1801, 0.1401], ["Sb", "8c", 0.1297, 0.1916, 0.9305], ["S", "8c", 0.1254, 0.5563, 0.1859]], "relaxed_in": "r²SCAN", "starting_structure": "a calculated one from the Materials Project"}, "values": {"stable_charges": null, "transition_levels": null}, "ground_state": {"method": "r²SCAN", "program": "our DFT code", "energy_above_hull_meV_per_atom": 50, "magnetic_order": "none"}, "notes_on_the_results": {"notes": ["VASP then ran HSE06 on two of the defect's structures and on the perfect cell, with the atoms held. Those are the states that were stable in r²SCAN or might become so, and the hybrid hasn't tested any other charge. The valence-band top is the perfect cell's highest level, moved by r²SCAN's step from its k-point to the true top, and the gap of 1.0 eV is HSE06's by our DFT code. These values leave out spin–orbit coupling, which hardly changes the ground state's gap.", "Its levels in HSE06 aren't settled, since not every run finished soundly.", "Counting from the valence-band top, the study from r²SCAN's energies, in the same gap, has (0/−1) shallow, under 0.01 eV from the valence-band top by a hydrogen-like model.", "These further numbers aren't settled. HSE06 has only a state at a charge of −1, and so no level.", "The remaining notes are on the crystal's structure and ground state.", "The crystal lies 50 meV per atom above another structure of this formula, a measured one (COD 9004094) in space group Pbca too but with its atoms arranged differently.", "In r²SCAN, a gap as narrow as this crystal's is often half the real one, or less."], "on_the_method": {"known_error": "Only two deep acceptors' levels were checked, which were 0.06 and 0.13 eV deeper than measured."}}, "run_times": {"this_property": ["Our DFT code, r²SCAN single point (24 atoms, 24 k-points): 30 s on 4 vCPUs (Intel Xeon).", "Our DFT code, HSE06 single point with band energies (24 atoms, 75 k-points, bands at 8 k-points): 9.8 min on 32 vCPUs (Intel Xeon).", "Our DFT code, HSE06 single point (24 atoms, 75 k-points): 4.2 min on 32 vCPUs (Intel Xeon).", "Our DFT code, r²SCAN single point with band energies (24 atoms, 75 k-points, bands at 4 k-points): 44 s on 4 vCPUs (Intel Xeon).", "Our DFT code, r²SCAN DFPT Γ-point phonons, permittivity and Born charges with their ground state (24 atoms, 100 k-points, further k-points of its own for the field's response): 8.1 min on 16 vCPUs (Intel Xeon).", "pydefect, finite-size charge corrections, 8 runs: 2 to 3 s each on 4 vCPUs (AMD EPYC), summing to 17 s.", "Its runs, timed or not, include those on the perfect crystal, and the semilocal search for the defect's structures."]}}